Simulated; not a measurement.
{"formula": "Cd2GeSiP4", "space_group": "I-4", "property": "band gap", "method": {"name": "HSE06, without phonons or spin–orbit coupling, but for the values that name the coupling", "program": "dft", "known_error": "In our tests on 150 semiconductors to which it gave 1 to 4 eV, HSE06 missed the measured gap by 0.3 eV on average, and was up to about 1 eV too narrow in ionic ones."}, "structure": {"cell": {"a": 5.73, "c": 10.643}, "sites": [["Cd", "2a", 0, 0, 0], ["Cd", "2c", 0, 0.5, 0.25], ["Ge", "2b", 0, 0, 0.5], ["Si", "2d", 0, 0.5, 0.75], ["P", "8g", 0.2101, 0.256, 0.628]], "relaxed_in": "r²SCAN", "starting_structure": "a calculated one from the Open Quantum Materials Database"}, "values": {"band_gap_eV": 2.08, "gap_type": "direct", "valence_top_at": "Γ", "conduction_bottom_at": "Γ", "least_direct_gap_eV": 2.08, "band_gap_with_spin_orbit_eV": 2.07}, "ground_state": {"method": "r²SCAN", "program": "dft", "energy_above_hull_meV_per_atom": 0, "band_gap_eV": 1.62, "magnetic_order": "none"}, "notes_on_the_results": {"notes": ["The gap with spin–orbit coupling is HSE06's, less the 0.01 eV that the coupling takes from the gap in r²SCAN on this structure."]}, "run_times": {"this_property": ["HSE06 single point with band energies (8 atoms, 4×4×4 k-mesh, bands at 1 k-point): 32 s on 16 vCPUs (Intel Xeon).", "r²SCAN+SOC single point with band energies (8 atoms, 4×4×4 k-mesh, with a search for the band edges): 68 s on 16 vCPUs (Intel Xeon).", "Together these used 27 vCPU-minutes.", "Of these, the runs added for a study of the band edges with spin–orbit coupling used 18 vCPU-minutes."]}}